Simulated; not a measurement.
{"formula": "Li5Ni3Sn2O10", "space_group": "P-1", "property": "band gap", "method": {"name": "HSE06, without phonons or spin–orbit coupling, but for the values that name the coupling", "program": "dft", "known_error": "In our tests on 44 magnetic insulators of 3d metals, HSE06 missed the measured gap, mostly an edge of absorption, by 0.7 eV on average, and was usually too wide."}, "notes": ["The least direct gap is taken within one spin.", "HSE06's band edges were sought on its k-mesh, at points where the ground state's bands lie at or near their edges, and where its own levels pointed to a narrower gap. So a place that symmetry doesn't fix is usually taken from those bands, and is only rough.", "HSE06 can hold up moments and open a false gap in a compound that is really a metal, as many with one d electron or a mixed valence are.", "That is with the moments along c, and is only an estimate, since a magnet's band edges may be other states in the two methods.", "Coordinates of k are in the reciprocal axes of the conventional cell.", "The remaining notes are on the crystal's structure and ground state.", "r²SCAN+U can choose the wrong magnetic order, or give one to a crystal that really has none."], "caution": "The crystal's structure or ground state is in some doubt; see the notes after the results.", "structure": {"cell": {"a": 5.149, "b": 5.156, "c": 7.907, "alpha": 108.06, "beta": 101.22, "gamma": 100.85}, "sites": [["Li", "1a", 0, 0, 0], ["Li", "2i", 0.0812, 0.2046, 0.703], ["Li", "2i", 0.2723, 0.5827, 0.0972], ["Ni", "1f", 0.5, 0, 0.5], ["Ni", "2i", 0.2005, 0.3968, 0.4001], ["Sn", "2i", 0.3949, 0.7921, 0.8011], ["O", "2i", 0.0428, 0.6039, 0.8377], ["O", "2i", 0.1713, 0.801, 0.5523], ["O", "2i", 0.2795, 0.0147, 0.2768], ["O", "2i", 0.3576, 0.1866, 0.955], ["O", "2i", 0.4471, 0.4088, 0.6451]], "relaxed_in": "r²SCAN+U (U = 2.4 eV on Ni)", "starting_structure": "a calculated one from the Alexandria database"}, "values": {"band_gap_eV": 1.38, "gap_type": "indirect", "valence_top_at": "near k = (0.11, 0.26, −0.35)", "conduction_bottom_at": "zone-boundary point k = (0.5, −0.5, 0)", "least_direct_gap_eV": 1.53, "least_direct_gap_at": "near k = (0.13, 0.21, −0.45)", "band_gap_with_spin_orbit_eV": 1.38, "sizes_of_the_largest_moments_within_atomic_spheres_μB": {"Ni": 1.66, "O": 0.15}}, "ground_state": {"method": "r²SCAN+U", "program": "dft", "energy_above_hull_meV_per_atom": 20, "band_gap_eV": 0.37, "band_gap_with_spin_orbit_eV": 0.38, "magnetic_order": "ferromagnetic", "kind_of_order_is_decided_in_this_method": false}, "notes_on_the_results": {"notes": ["Both edges belong to the majority spin.", "Spin–orbit coupling doesn't change the gap in r²SCAN+U on this structure, and so is taken not to change HSE06's.", "The remaining notes are on the crystal's structure and ground state.", "The magnetic order is undecided, since the lowest states are too close to rank with confidence.", "The gap depends on the order: in r²SCAN+U and on the same k-points, another state, with opposed spins and no net moment, has a gap that is 0.10 eV wider."]}, "run_times": {"this_property": ["HSE06 single point with band energies (20 atoms, 48 k-points, bands at 13 k-points, spin-polarised): 67 s on 16 vCPUs (AMD EPYC)."]}}